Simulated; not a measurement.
{"formula": "Rh3Zn5", "space_group": "I4/mmm", "property": "electric field gradients and quadrupole couplings", "method": {"name": "r²SCAN", "program": "dft", "known_error": "In our tests on 74 crystals, 83 quadrupole couplings of various elements lay typically 10% from the measured ones, and within 25% four times in five, though small ones can be far off."}, "notes": ["The gradients are for atoms at rest. Vzz is the tensor's principal value of largest size. A coupling is the size of eQVzz/h, for the isotope's tabulated quadrupole moment Q (Stone, IAEA, INDC(NDS)-0833, 2021). A site's number counts its element's sites in the structure's order."], "caution": "Some of these results are doubtful; see the notes after them.", "structure": {"cell": {"a": 4.259, "c": 11.795}, "sites": [["Rh", "2a", 0, 0, 0], ["Rh", "4e", 0, 0, 0.2529], ["Zn", "2b", 0, 0, 0.5], ["Zn", "8g", 0, 0.5, 0.1283]], "relaxed_in": "r²SCAN", "starting_structure": "a calculated one from the Alexandria database"}, "values": {"sites": {"Rh1": {"Vzz_1e21_V_per_m2": -5.48, "asymmetry": 0.0}, "Rh2": {"Vzz_1e21_V_per_m2": 2.23, "asymmetry": 0.0}, "Zn1": {"Vzz_1e21_V_per_m2": -1.89, "asymmetry": 0.0, "Vzz_axis": "along c (towards a neighbouring Rh)", "isotope": "67Zn", "quadrupole_coupling_size_MHz": 5.58, "highest_NQR_line_MHz": 1.67}, "Zn2": {"Vzz_1e21_V_per_m2": -1.78, "asymmetry": 0.27, "Vzz_axis": "at right angles to c", "isotope": "67Zn", "quadrupole_coupling_size_MHz": 5.26, "highest_NQR_line_MHz": 1.56}}}, "ground_state": {"method": "r²SCAN", "program": "dft", "energy_above_hull_meV_per_atom": 25, "magnetic_order": "none"}, "notes_on_the_results": {"notes": ["At Rh1 and Rh2, a coarser mesh of k-points may change the gradient by up to a quarter, or by 0.04 × 10²¹ V/m² where it is small.", "The remaining notes are on the crystal's structure and ground state.", "The crystal's relaxation began in space group Fmmm with 8 atoms in the primitive cell, and ended within 0.03 Å of the higher symmetry of space group I4/mmm.", "Another structure of this formula, one from Alexandria in space group Cmmm, lies 22 meV per atom below the crystal."]}, "run_times": {"this_property": ["r²SCAN single point with electric field gradients (8 atoms, 4,000 k-points): 22 s on 16 vCPUs (Intel Xeon).", "r²SCAN single point with electric field gradients (8 atoms, 1,728 k-points): 24 s on 4 vCPUs (AMD EPYC).", "Together these used 7.5 vCPU-minutes."]}}